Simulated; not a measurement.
{"material": "amorphous Si₆₁Ca₃₉ oxynitride with 9% N", "family": "silicate glasses and oxynitrides", "design": {"base": "Si", "second": "Ca", "second_percent": 39, "third": null, "third_percent": 0, "fourth": null, "fourth_percent": 0, "nitrogen": 9}, "nominal_atomic_percent": {"Ca": 15.35, "N": 5.46, "O": 55.18, "Si": 24.01}, "method": "One cell of this glass, which learned potentials quenched from the melt and DFT then relaxed. One cell's values scatter about the glass's. Springs kept the hot anions from pairing. So fast a quench leaves more disorder than a real glass has, and the composition may really crystallise or unmix. VASP then calculated the cells in r²SCAN+rVV10 at one k-point, without spin. A cell counts as relaxed if no force is over 0.15 eV/Å. A learned potential proposes how the ions follow a strain or a field, and directions in which it slides are pinned. That can leave one cell's modulus a fifth too high. The moduli are Voigt's averages, an upper bound. Neighbours are counted within 1.32 times the cation's usual distance to its three nearest anions, and their means are over the cations. The mean bond length averages each kind of bond's median. The formation energy is from the elements' crystals and molecules, whose runs had their own cutoff and k-meshes, with no correction. The electrons' responses are plain r²SCAN's. The spectrum is of independent electrons on a finer mesh, with the empty bands raised by HSE06's shift. Tauc's line is fitted where α is 30,000 to 200,000 per cm, and no gap is given where it ends well below the cells' lowest transitions. The index is at 633 nm, from ε∞ in a finite field, with that spectrum's dispersion.", "check_against_measurements": {"summary": "Against measurements on dense films and bulk glasses of oxides and oxynitrides, this method's mean error, and its root-mean-square error in a change, were: density 1% low and 5% (45 cases); Young's modulus 18% low and 21% (29 cases); index 1% high and 3% (34 cases); dielectric constant κ 3% low and 37% (76 cases); Tauc gap 13% low and 23% (31 cases, and 1 with no value). Over amorphous materials of all sorts, they were 1% high and 2% for 50 bond lengths, and 1% high and 13% for 53 coordination numbers. No formation energy or thermal conductivity was compared.", "properties": {"density": {"bar": "met", "least_change_taken_as_resolved": "12%"}, "Young's modulus": {"bar": "missed, with an error in a change of 21% (23% among films), against a bar of 11% and 64% for predicting no change", "least_change_taken_as_resolved": "26%"}, "refractive index": {"bar": "missed, with an error in a change of 4.1% among films, against a bar of 3.5% and 19% for predicting no change", "least_change_taken_as_resolved": "7%"}, "dielectric constant κ": {"bar": "missed, with an error in a change of 37% (45% among films), against a bar of 15% and 90% for predicting no change", "least_change_taken_as_resolved": "57%"}, "Tauc gap": {"bar": "missed, with an error in a change of 23%, against a bar of 9% and 39% for predicting no change", "least_change_taken_as_resolved": "26%"}, "mean bond length": {"bar": "missed, with an error in a change of 2.7% among films, against a bar of 2% and 22% for predicting no change", "least_change_taken_as_resolved": "4%"}, "mean coordination number": {"bar": "missed, with an error in a change of 13% (15% among films), against a bar of 10% and 69% for predicting no change", "least_change_taken_as_resolved": "17%"}}}, "atoms_in_the_cell": {"Ca": 16, "N": 6, "O": 57, "Si": 25}, "density_g_per_cm3": 2.768, "youngs_modulus_gpa": 64.971, "mean_coordination": 4.683, "mean_bond_length_angstrom": 2.0, "formation_energy_ev_per_atom": -2.941, "bulk_modulus_gpa": 49.871, "shear_modulus_gpa": 25.323, "failures": [], "structure_from_the_learned_potential": {"cubic_cell_side_angstrom": 11.235, "positions_angstrom": {"Ca": [[10.772, 4.523, 4.759], [6.908, 3.376, 1.884], [3.266, 6.233, 1.479], [2.637, 6.229, 4.879], [1.513, 0.206, 2.864], [6.511, 10.363, 1.549], [5.428, 1.455, 10.452], [1.021, 7.307, 10.141], [7.979, 5.833, 6.776], [7.513, 10.123, 5.894], [1.852, 10.681, 10.993], [9.003, 5.641, 9.82], [0.612, 2.573, 8.429], [0.793, 10.038, 6.477], [5.875, 7.559, 4.116], [9.211, 0.161, 8.473]], "N": [[7.705, 2.046, 10.075], [10.016, 6.774, 7.901], [2.945, 2.105, 3.17], [5.267, 0.315, 5.101], [5.12, 8.583, 8.812], [7.707, 7.367, 10.687]], "O": [[7.369, 8.023, 2.018], [0.586, 6.409, 5.782], [0.193, 0.064, 4.623], [0.5, 3.223, 0.971], [7.689, 4.513, 8.556], [2.989, 3.981, 1.088], [5.02, 5.527, 4.288], [1.172, 2.462, 5.232], [8.724, 9.936, 0.28], [5.13, 7.627, 0.317], [10.037, 7.786, 2.786], [2.886, 8.752, 10.496], [9.357, 9.043, 9.307], [10.356, 1.619, 9.96], [5.98, 10.484, 10.615], [11.036, 5.236, 10.606], [5.709, 2.959, 3.937], [1.561, 4.552, 3.714], [9.921, 2.296, 5.142], [7.541, 1.476, 5.098], [5.631, 3.79, 6.368], [7.986, 8.407, 4.474], [5.763, 2.749, 8.609], [11.087, 0.909, 7.046], [2.968, 9.984, 4.344], [8.316, 4.181, 5.312], [9.223, 3.588, 0.392], [5.057, 2.428, 1.146], [7.073, 10.443, 8.075], [9.712, 9.509, 6.851], [1.52, 5.994, 8.239], [10.315, 5.44, 1.872], [10.957, 4.339, 7.126], [2.594, 1.651, 0.55], [5.166, 9.398, 2.994], [8.904, 10.163, 2.705], [3.603, 6.468, 9.775], [6.322, 7.231, 6.61], [0.522, 8.801, 8.367], [3.805, 4.532, 8.057], [9.065, 1.1, 1.065], [4.646, 0.064, 8.684], [4.8, 9.095, 6.037], [3.417, 3.793, 5.253], [3.574, 2.079, 7.421], [8.271, 2.275, 7.379], [3.356, 7.616, 3.233], [3.69, 6.964, 7.138], [11.204, 10.727, 1.236], [3.005, 10.887, 6.656], [2.033, 0.542, 8.96], [10.246, 7.751, 0.187], [1.151, 7.007, 1.326], [2.811, 9.982, 1.774], [6.471, 5.587, 1.334], [1.971, 3.485, 9.857], [6.663, 0.996, 2.694]], "Si": [[6.701, 7.046, 0.738], [8.901, 8.503, 10.76], [10.822, 7.011, 1.579], [9.631, 10.823, 1.348], [9.148, 2.037, 10.931], [8.623, 8.562, 3.029], [10.656, 4.383, 0.651], [4.091, 10.497, 5.45], [5.044, 7.954, 7.209], [6.163, 1.328, 4.167], [1.906, 3.141, 0.123], [10.204, 8.465, 8.002], [4.997, 4.066, 4.888], [3.273, 0.575, 7.987], [2.267, 3.189, 4.228], [3.569, 2.495, 1.698], [5.83, 10.163, 9.044], [4.645, 3.271, 7.557], [11.205, 1.363, 5.507], [8.436, 2.649, 5.759], [0.117, 5.898, 7.253], [3.573, 9.217, 2.947], [3.133, 5.937, 8.306], [4.24, 7.983, 10.176], [7.429, 2.946, 8.677]]}}, "structure_relaxed_by_dft": {"cubic_cell_side_angstrom": 11.195, "positions_angstrom": {"Ca": [[10.722, 4.519, 4.726], [6.911, 3.371, 1.871], [3.28, 6.227, 1.452], [2.612, 6.194, 4.853], [1.514, 0.216, 2.842], [6.483, 10.291, 1.535], [5.388, 1.437, 10.42], [1.005, 7.297, 10.094], [7.95, 5.815, 6.742], [7.499, 10.123, 5.862], [1.826, 10.658, 10.944], [8.939, 5.637, 9.819], [0.621, 2.548, 8.388], [0.777, 9.912, 6.339], [5.849, 7.529, 4.12], [9.21, 0.145, 8.449]], "N": [[7.68, 2.014, 10.042], [9.967, 6.743, 7.905], [2.953, 2.09, 3.168], [5.253, 0.317, 5.132], [5.093, 8.542, 8.774], [7.662, 7.4, 10.62]], "O": [[7.363, 7.985, 2.018], [0.558, 6.387, 5.768], [0.169, 0.055, 4.567], [0.497, 3.216, 0.974], [7.673, 4.486, 8.529], [2.978, 3.985, 1.096], [4.998, 5.501, 4.212], [1.201, 2.416, 5.249], [8.682, 9.946, 0.283], [5.108, 7.615, 0.33], [10.027, 7.768, 2.814], [2.863, 8.746, 10.462], [9.394, 9.06, 9.291], [10.342, 1.618, 9.945], [5.935, 10.437, 10.576], [10.991, 5.244, 10.57], [5.7, 2.939, 3.915], [1.543, 4.515, 3.714], [9.906, 2.291, 5.128], [7.535, 1.456, 5.052], [5.632, 3.793, 6.339], [7.959, 8.356, 4.488], [5.746, 2.718, 8.573], [11.052, 0.855, 7.024], [2.942, 9.955, 4.327], [8.285, 4.166, 5.269], [9.18, 3.591, 0.39], [5.056, 2.454, 1.134], [7.072, 10.388, 8.046], [9.663, 9.463, 6.808], [1.492, 5.94, 8.22], [10.276, 5.431, 1.876], [10.893, 4.302, 7.097], [2.595, 1.66, 0.541], [5.159, 9.36, 3.008], [8.864, 10.13, 2.721], [3.562, 6.454, 9.766], [6.261, 7.16, 6.571], [0.552, 8.753, 8.28], [3.824, 4.518, 8.061], [9.045, 1.137, 1.106], [4.645, 0.061, 8.615], [4.756, 9.047, 6.012], [3.416, 3.794, 5.248], [3.554, 2.077, 7.369], [8.243, 2.249, 7.344], [3.331, 7.592, 3.221], [3.639, 6.931, 7.12], [11.162, 10.698, 1.247], [2.954, 10.844, 6.634], [2.045, 0.585, 8.965], [10.198, 7.747, 0.21], [1.161, 6.992, 1.318], [2.826, 9.973, 1.756], [6.479, 5.556, 1.29], [1.953, 3.519, 9.814], [6.614, 0.949, 2.674]], "Si": [[6.687, 7.032, 0.719], [8.872, 8.513, 10.72], [10.792, 7.002, 1.588], [9.586, 10.81, 1.374], [9.118, 2.033, 10.903], [8.598, 8.525, 3.043], [10.615, 4.377, 0.651], [4.06, 10.459, 5.444], [5.0, 7.906, 7.181], [6.133, 1.304, 4.15], [1.901, 3.148, 0.117], [10.176, 8.432, 7.965], [4.994, 4.057, 4.855], [3.256, 0.577, 7.954], [2.268, 3.159, 4.233], [3.571, 2.499, 1.7], [5.815, 10.115, 9.0], [4.638, 3.259, 7.521], [11.175, 1.337, 5.494], [8.414, 2.632, 5.727], [0.093, 5.863, 7.242], [3.562, 9.189, 2.936], [3.103, 5.899, 8.299], [4.216, 7.972, 10.148], [7.408, 2.915, 8.648]]}}, "run_times": ["melt and quench on the learned potential PET-MAD-S 1.6 (with VASP's single points, to correct its pressure), 6 runs (97 to 104 atoms): 4,112 to 6,992 s each on 4 vCPUs (AMD EPYC, Intel Xeon).", "r²SCAN+rVV10 relaxation in VASP, 6 runs (97 to 104 atoms): 354 to 1,529 s each on 16 vCPUs (AMD EPYC, Intel Xeon).", "r²SCAN response to a field in VASP, 4 runs (97 to 104 atoms): 1,422 to 2,436 s each on 16 vCPUs (AMD EPYC).", "r²SCAN+rVV10 force constants in VASP, 4 runs (97 to 104 atoms): 440 to 926 s each on 16 vCPUs (Intel Xeon).", "r²SCAN+rVV10 elastic constants in VASP, 6 runs (97 to 104 atoms): 737 to 1,112 s each on 16 vCPUs (AMD EPYC, Intel Xeon).", "HSE06 levels in VASP, 4 runs (97 to 104 atoms): 175 to 219 s each on 16 vCPUs (AMD EPYC, Intel Xeon).", "r²SCAN optical spectrum in VASP, 4 runs (97 to 104 atoms): 517 to 939 s each on 16 vCPUs (AMD EPYC).", "r²SCAN response to a field in VASP (again, by damped steps, as the Born charges had missed their sum rule) (99 atoms): 2,783 s on 16 vCPUs (AMD EPYC)."]}